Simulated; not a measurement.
{"formula": "BeSO4", "space_group": "I-4", "property": "Seebeck coefficient against doping and temperature", "of": {"carriers": "electrons"}, "method": {"name": "Boltzmann equation at a constant relaxation time, on HSE06's bands with spin–orbit coupling, as our own script fitted them to its levels and r²SCAN's", "program": "The DFT code and BoltzTraP2 26.3.1", "known_error": "In our only tests with gaps over 1 eV in r²SCAN, on three oxides and TiCoSb, whose gaps reach 2.2 eV, it fell short of all 14 measured coefficients, typically by a third."}, "notes": ["BoltzTraP2 interpolated the bands from 131 k-points that symmetry leaves distinct, and misses further points near the edges by about 1 meV.", "Each mass is that of one parabolic band with as many electrons and the same conductivity or Seebeck coefficient.", "The values without an axis are for grains of all orientations side by side.", "While one sign of carrier conducts, the coefficient depends on how the relaxation time changes with energy, and not on its length. The second set of values has scattering in proportion to the density of states, which in doped crystals missed measurements by more, nearly always falling short, and sometimes had the wrong sign.", "The highest power factor is sought among the dopings of 10¹⁷ to 10²¹ per cm³ that give the coefficient the carriers' own sign, and leave the Fermi level within 0.5 eV of the gap.", "Doping only moves the Fermi level in the static crystal's bands, which is crude at 10²¹ per cm³. Phonon drag and polarons are left out, and whether the crystal can be so doped or so heated isn't calculated.", "The remaining notes are on the crystal's structure and ground state.", "The gap in r²SCAN is typically 20 to 30% too narrow, by our tests."], "caution": "Some of these results are doubtful; see the notes after them.", "structure": {"cell": {"a": 4.494, "c": 6.913}, "sites": [["Be", "2a", 0, 0, 0], ["S", "2c", 0, 0.5, 0.25], ["O", "8g", 0.1371, 0.2665, 0.13]], "relaxed_in": "r²SCAN", "starting_structure": "a measured one from the Crystallography Open Database"}, "values": {"net_doping_per_cm3": [1e+18, 1e+19, 1e+20, 1e+21], "seebeck_coefficient_microvolt_per_K": {"300 K": [-424, -232, -79, null], "600 K": [-514, -318, -139, null], "900 K": [-568, -370, -183, null]}, "seebeck_coefficient_with_scattering_by_density_of_states_microvolt_per_K": {"300 K": [-374, -188, -53, null], "600 K": [-466, -271, -102, null], "900 K": [-518, -322, -140, null]}, "seebeck_coefficient_by_axis_microvolt_per_K": {"a": {"300 K": [-424, -232, -79, null], "600 K": [-514, -318, -139, null], "900 K": [-567, -370, -183, null]}, "c": {"300 K": [-424, -232, -79, null], "600 K": [-514, -318, -140, null], "900 K": [-568, -371, -184, null]}}, "conductivity_over_relaxation_time_1e18_per_ohm_m_s": {"300 K": [0.048, 0.47, 4.6, null], "600 K": [0.046, 0.46, 4.5, null], "900 K": [0.045, 0.45, 4.4, null]}, "conductivity_over_relaxation_time_by_axis_1e18_per_ohm_m_s": {"a": {"300 K": [0.048, 0.48, 4.7, null], "600 K": [0.047, 0.47, 4.6, null], "900 K": [0.046, 0.46, 4.5, null]}, "c": {"300 K": [0.046, 0.46, 4.5, null], "600 K": [0.045, 0.45, 4.4, null], "900 K": [0.044, 0.44, 4.4, null]}}, "fermi_level_above_the_conduction_band_bottom_eV": {"300 K": [-0.06, 0.0, 0.13, null], "600 K": [-0.18, -0.06, 0.11, null], "900 K": [-0.32, -0.13, 0.08, null]}, "conductivity_mass_in_electron_masses": {"300 K": [0.59, 0.59, 0.61, null], "600 K": [0.61, 0.61, 0.62, null], "900 K": [0.62, 0.62, 0.64, null]}, "seebeck_mass_in_electron_masses": {"300 K": [0.58, 0.58, 0.59, null], "600 K": [0.59, 0.59, 0.59, null], "900 K": [0.59, 0.59, 0.6, null]}, "highest_power_factor_over_relaxation_time_1e10_W_per_m_K2_s": {"300 K": 3.2, "600 K": 8.8, "900 K": 16}, "doping_at_that_power_factor_per_cm3": {"300 K": 4e+19, "600 K": 1e+20, "900 K": 2e+20}, "seebeck_coefficient_at_that_power_factor_microvolt_per_K": {"300 K": -130, "600 K": -132, "900 K": -135}, "gap_of_these_bands_eV": 9.14}, "ground_state": {"method": "r²SCAN", "program": "dft", "energy_above_hull_meV_per_atom": 0, "magnetic_order": "none"}, "notes_on_the_results": {"notes": ["The bands are r²SCAN's, corrected by a fit to HSE06's own levels at 62 k-points. Near the edges the fit misses a point that is left out of it by about 1 meV, on average.", "The bands have a gap of 9.14 eV, against a gap of 7.89 eV in r²SCAN with spin–orbit coupling.", "Within 0.3 eV of their bottom, the conduction bands have minima at Γ (one valley).", "A null Seebeck coefficient at one doping is where the Fermi level would lie over 0.5 eV beyond the gap, which wasn't calculated."]}, "run_times": {"this_property": ["r²SCAN+SOC single point with band energies, 2 runs (6 atoms, 5×5×5 k-mesh): 8 s (bands at 87 k-points) and 12 s (bands at 69 k-points) on 16 vCPUs (Intel Xeon).", "r²SCAN+SOC single point with band energies, 2 runs (6 atoms, 5×5×5 k-mesh): 11 s (bands at 15 k-points) and 11 s (bands at 14 k-points) on 4 vCPUs (Intel Xeon).", "Gaussian-process model of a hybrid's correction to the bands, 3 runs: 1 to 2 s each on 4 vCPUs (AMD EPYC), summing to 5 s.", "HSE06+SOC single point with band energies, 2 runs (6 atoms, 75 k-points, light settings): 31 s (bands at 20 k-points) and 36 s (bands at 28 k-points) on 16 vCPUs (Intel Xeon).", "BoltzTraP2, band interpolation and Boltzmann transport (6 atoms, 8 bands, 131 irreducible k-points): 9 s on 4 vCPUs (AMD EPYC).", "BoltzTraP2, band interpolation and search for valleys (6 atoms, 8 bands, 131 irreducible k-points): 5 s on 4 vCPUs (AMD EPYC).", "Together these used 26 vCPU-minutes."]}}